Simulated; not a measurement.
{"series": "H₂ molecules in amorphous In–Ga oxide (In:Ga = 1:5)", "what_changes": "the site", "about": "These values are gathered from the members' own records, and the series may have further members that aren't given here. A pair of members is compared in the methods that have both. The methods disagree on it if two put it in opposite orders, each by more than any stated margin, and it's otherwise too close to tell if one is within that margin. Signs are counted likewise. A percentage is null where the mean size is within the margin. Agreement between methods doesn't show that they're right.", "quantities": [{"quantity": "the formation energy at charge 0, where H₂ stays whole, in eV", "methods_and_checks": ["Plane-wave PAW DFT, in periodic amorphous cells of about 72 metal atoms that a learned potential quenched and r²SCAN relaxed. r²SCAN found the structures, and the hybrids are single points there. DD-PBE0 has 1/ε∞ of exact exchange, and HISS is a double range-separated hybrid. \"HSE06, relaxed\" is no single point, but has each structure converged again in HSE06. At each charge DFT relaxed starting structures about the site, and for a full shell that stayed there a learned potential proposed more. The lowest form at the site was taken, which needn't be the lowest in the cell. Where hops were searched, it then settled, step by step, into any lower minimum that it reaches with its electrons kept, either over less than 0.2 eV or, if that minimum is no hop away, by a way no higher than its lowest hop. Values are for the settled form unless they say otherwise. Only intact H₂ was searched, and a split pair may lie lower. Its turning is treated as a harmonic vibration, which is crude in a wide void. A formation energy has the Fermi level at the conduction edge, counts O from ½O₂ and H from ½H₂ at rest, and has Kumagai and Oba's correction for a charge's images. A level (q/q′) is the Fermi level at which those charges tie. Levels are counted from the same method's conduction edge in the perfect cell, with its atoms at rest, so a negative one is in the gap and a positive one in the band. A site that has no such form, as one that traps nothing, has no value. From each method's conduction edge, 29 levels lay on average 0.57 eV higher in r²SCAN than in the RPA with G₀W₀'s edge, and 0.40 higher in HSE06 (19 and 14% of G₀W₀'s gap). DD-PBE0's and HISS's differed from the RPA's by 2 and 5% of it (root mean squares), though their gaps are 17% wider. In a larger sample r²SCAN's offset from the RPA was about 60% greater in Ga₂O₃ than in In-rich films, and HSE06's 35% (from seven and eight levels), so both probably understate a fall in levels with Ga. Shallow forms may ionise in a larger cell, and are commonest in films with little Ga. We found no measured energy of H₂ in such a film, so that is unchecked. In crystalline ZnO, r²SCAN's harmonic H–H stretch was 1.4% under the one that measured lines imply."], "members": [{"member": "cell 1, site 157", "r²SCAN": 0.12, "HSE06": 0.24, "DD-PBE0": 0.22, "HISS": 0.18, "HSE06, relaxed": 0.25}, {"member": "cell 2, site 86", "r²SCAN": 0.17, "HSE06": 0.26, "DD-PBE0": 0.24, "HISS": 0.18, "HSE06, relaxed": 0.26}, {"member": "cell 3, site 105", "r²SCAN": 0.17, "HSE06": 0.28, "DD-PBE0": 0.28, "HISS": 0.26, "HSE06, relaxed": 0.27}, {"member": "cell 4, site 177", "r²SCAN": -0.02, "HSE06": 0.14, "DD-PBE0": 0.16, "HISS": 0.2}, {"member": "cell 5, site 79", "r²SCAN": 0.28, "HSE06": 0.39, "DD-PBE0": 0.36, "HISS": 0.33, "HSE06, relaxed": 0.4}, {"member": "cell 6, site 125", "r²SCAN": 0.08, "HSE06": 0.17, "DD-PBE0": 0.16, "HISS": 0.12, "HSE06, relaxed": 0.17}, {"member": "cell 7, site 156", "r²SCAN": 0.09, "HSE06": 0.21, "DD-PBE0": 0.19, "HISS": 0.15, "HSE06, relaxed": 0.21}, {"member": "cell 8, site 178", "r²SCAN": 0.17, "HSE06": 0.29, "DD-PBE0": 0.27, "HISS": 0.24, "HSE06, relaxed": 0.29}], "agreement": {"margin": 0.05, "all methods": {"on_each_member's_sign": {"agree": 7, "disagree": 0, "too_close_to_tell": 1}, "on_each_pair's_order": {"agree": 13, "disagree": 1, "too_close_to_tell": 14}}, "HSE06 against r²SCAN": {"on_each_member's_sign": {"agree": 7, "disagree": 0, "too_close_to_tell": 1}, "on_each_pair's_order": {"agree": 17, "disagree": 0, "too_close_to_tell": 11}, "mean_difference": 0.115, "mean_absolute_difference_as_percent_of_the_mean_size": 83.6, "mean_absolute_difference_in_changes_between_members_as_percent_of_their_mean_size": 23.9}, "DD-PBE0 against r²SCAN": {"on_each_member's_sign": {"agree": 7, "disagree": 0, "too_close_to_tell": 1}, "on_each_pair's_order": {"agree": 16, "disagree": 0, "too_close_to_tell": 12}, "mean_difference": 0.102, "mean_absolute_difference_as_percent_of_the_mean_size": 74.5, "mean_absolute_difference_in_changes_between_members_as_percent_of_their_mean_size": 34.5}, "HISS against r²SCAN": {"on_each_member's_sign": {"agree": 7, "disagree": 0, "too_close_to_tell": 1}, "on_each_pair's_order": {"agree": 13, "disagree": 1, "too_close_to_tell": 14}, "mean_difference": 0.075, "mean_absolute_difference_as_percent_of_the_mean_size": 54.5, "mean_absolute_difference_in_changes_between_members_as_percent_of_their_mean_size": 62.7}, "HSE06, relaxed against r²SCAN": {"on_each_member's_sign": {"agree": 7, "disagree": 0}, "on_each_pair's_order": {"agree": 11, "disagree": 0, "too_close_to_tell": 10}, "mean_difference": 0.11, "mean_absolute_difference_as_percent_of_the_mean_size": 71.3, "mean_absolute_difference_in_changes_between_members_as_percent_of_their_mean_size": 24.7}}}, {"quantity": "the barrier of the lowest hop found at charge 0 (H₂ moves to another place), in eV", "methods_and_checks": ["Plane-wave PAW DFT, in periodic amorphous cells of about 72 metal atoms that a learned potential quenched and r²SCAN relaxed. r²SCAN found the structures, and the hybrids are single points there. DD-PBE0 has 1/ε∞ of exact exchange, and HISS is a double range-separated hybrid. \"HSE06, relaxed\" is no single point, but has each structure converged again in HSE06. At each charge DFT relaxed starting structures about the site, and for a full shell that stayed there a learned potential proposed more. The lowest form at the site was taken, which needn't be the lowest in the cell. Where hops were searched, it then settled, step by step, into any lower minimum that it reaches with its electrons kept, either over less than 0.2 eV or, if that minimum is no hop away, by a way no higher than its lowest hop. Values are for the settled form unless they say otherwise. Only intact H₂ was searched, and a split pair may lie lower. Its turning is treated as a harmonic vibration, which is crude in a wide void. A hop moves an O or H by over 1.5 Å to another site, or changes what an H is bonded to. It keeps any trapped electrons at every minimum and saddle on its way, and in r²SCAN has a barrier back of at least 0.15 eV. Its barrier is r²SCAN's highest saddle over the start, with no zero-point energy or correction for images. Where it has several, those within 0.1 eV of that one were tested too, and some lower ones, as where its prefactor is large. Its rate adds the waiting time over any of them that lengthens the wait by a quarter or more in some method. An untested one may still be the slowest. A rate is along that one way, and counts no time in any minimum but the start. A hop's end may fall further. A single hop may be undone, so these aren't the activation energies of diffusion. A hop is a site's lowest of its sort in r²SCAN, even where the defect would sooner ionise. A site has no value where none of that sort was converged, and may have none where its search suggests a lower one, so those that have one needn't be typical. Nor has it one in a method in which the hop is shallow, with a filled level at its start or a counted saddle over the conduction edge or within 0.3 eV of it. Against the RPA at the same structures, 36 barriers of defects with H were on average 12% lower in r²SCAN, and 7 to 8% in HSE06 and DD-PBE0, while HISS's scattered by 12%. For 24 of bare vacancies, the root mean square difference was 5% in HSE06 and DD-PBE0, 10% in r²SCAN and 14% in HISS. Converged again in cells eight times as large, in r²SCAN at the lower cutoff, 61 barriers moved by 0.10 eV (root mean square; 12% of their mean), and most where the defect rearranges the film widely. Nine more had saddles whose filled level lay over r²SCAN's conduction edge or within 0.3 eV of it, and at least four of those ionised. Even with their electrons kept at the defect, the nine fell by 25% on average (17% in HSE06 at those structures), and two by over 75%. We found no measured barrier or rate that is known to be this defect's, so these values are unchecked. Models of films' anneals and transistors' drift that were built on like calculations have missed their tests against measurements."], "members": [{"member": "cell 1, site 157", "r²SCAN": 0.56, "HSE06": 0.53, "DD-PBE0": 0.53, "HISS": 0.53, "HSE06, relaxed": 0.53}, {"member": "cell 2, site 86", "r²SCAN": 1.14, "HSE06": 1.12, "DD-PBE0": 1.1, "HISS": 1.06, "HSE06, relaxed": 1.12}, {"member": "cell 3, site 105", "r²SCAN": 0.82, "HSE06": 0.85, "DD-PBE0": 0.86, "HISS": 0.92, "HSE06, relaxed": 0.86}, {"member": "cell 4, site 177", "r²SCAN": 1.34, "HSE06": 1.28, "DD-PBE0": 1.24, "HISS": 1.17}, {"member": "cell 5, site 79", "r²SCAN": 0.94, "HSE06": 0.9, "DD-PBE0": 0.89, "HISS": 0.87, "HSE06, relaxed": 0.91}, {"member": "cell 6, site 125", "r²SCAN": 0.66, "HSE06": 0.65, "DD-PBE0": 0.64, "HISS": 0.63, "HSE06, relaxed": 0.65}, {"member": "cell 7, site 156", "r²SCAN": 1.07, "HSE06": 1.04, "DD-PBE0": 1.03, "HISS": 1.04, "HSE06, relaxed": 1.04}, {"member": "cell 8, site 178", "r²SCAN": 1.65, "HSE06": 1.63, "DD-PBE0": 1.65, "HISS": 1.72, "HSE06, relaxed": 1.63}], "agreement": {"margin": 0.05, "all methods": {"on_each_member's_sign": {"agree": 8, "disagree": 0}, "on_each_pair's_order": {"agree": 26, "disagree": 0, "too_close_to_tell": 2}}, "HSE06 against r²SCAN": {"on_each_member's_sign": {"agree": 8, "disagree": 0}, "on_each_pair's_order": {"agree": 27, "disagree": 0, "too_close_to_tell": 1}, "mean_difference": -0.0225, "mean_absolute_difference_as_percent_of_the_mean_size": 2.9, "mean_absolute_difference_in_changes_between_members_as_percent_of_their_mean_size": 6.8}, "DD-PBE0 against r²SCAN": {"on_each_member's_sign": {"agree": 8, "disagree": 0}, "on_each_pair's_order": {"agree": 27, "disagree": 0, "too_close_to_tell": 1}, "mean_difference": -0.03, "mean_absolute_difference_as_percent_of_the_mean_size": 3.9, "mean_absolute_difference_in_changes_between_members_as_percent_of_their_mean_size": 10.7}, "HISS against r²SCAN": {"on_each_member's_sign": {"agree": 8, "disagree": 0}, "on_each_pair's_order": {"agree": 26, "disagree": 0, "too_close_to_tell": 2}, "mean_difference": -0.03, "mean_absolute_difference_as_percent_of_the_mean_size": 7.1, "mean_absolute_difference_in_changes_between_members_as_percent_of_their_mean_size": 22.8}, "HSE06, relaxed against r²SCAN": {"on_each_member's_sign": {"agree": 7, "disagree": 0}, "on_each_pair's_order": {"agree": 20, "disagree": 0, "too_close_to_tell": 1}, "mean_difference": -0.0143, "mean_absolute_difference_as_percent_of_the_mean_size": 2.6, "mean_absolute_difference_in_changes_between_members_as_percent_of_their_mean_size": 5.8}}}, {"quantity": "the barrier of the lowest hop found at charge 0 (from H₂ to one H on metal and a hydroxyl), in eV", "methods_and_checks": ["Plane-wave PAW DFT, in periodic amorphous cells of about 72 metal atoms that a learned potential quenched and r²SCAN relaxed. r²SCAN found the structures, and the hybrids are single points there. DD-PBE0 has 1/ε∞ of exact exchange, and HISS is a double range-separated hybrid. \"HSE06, relaxed\" is no single point, but has each structure converged again in HSE06. At each charge DFT relaxed starting structures about the site, and for a full shell that stayed there a learned potential proposed more. The lowest form at the site was taken, which needn't be the lowest in the cell. Where hops were searched, it then settled, step by step, into any lower minimum that it reaches with its electrons kept, either over less than 0.2 eV or, if that minimum is no hop away, by a way no higher than its lowest hop. Values are for the settled form unless they say otherwise. Only intact H₂ was searched, and a split pair may lie lower. Its turning is treated as a harmonic vibration, which is crude in a wide void. A hop moves an O or H by over 1.5 Å to another site, or changes what an H is bonded to. It keeps any trapped electrons at every minimum and saddle on its way, and in r²SCAN has a barrier back of at least 0.15 eV. Its barrier is r²SCAN's highest saddle over the start, with no zero-point energy or correction for images. Where it has several, those within 0.1 eV of that one were tested too, and some lower ones, as where its prefactor is large. Its rate adds the waiting time over any of them that lengthens the wait by a quarter or more in some method. An untested one may still be the slowest. A rate is along that one way, and counts no time in any minimum but the start. A hop's end may fall further. A single hop may be undone, so these aren't the activation energies of diffusion. A hop is a site's lowest of its sort in r²SCAN, even where the defect would sooner ionise. A site has no value where none of that sort was converged, and may have none where its search suggests a lower one, so those that have one needn't be typical. Nor has it one in a method in which the hop is shallow, with a filled level at its start or a counted saddle over the conduction edge or within 0.3 eV of it. Against the RPA at the same structures, 36 barriers of defects with H were on average 12% lower in r²SCAN, and 7 to 8% in HSE06 and DD-PBE0, while HISS's scattered by 12%. For 24 of bare vacancies, the root mean square difference was 5% in HSE06 and DD-PBE0, 10% in r²SCAN and 14% in HISS. Converged again in cells eight times as large, in r²SCAN at the lower cutoff, 61 barriers moved by 0.10 eV (root mean square; 12% of their mean), and most where the defect rearranges the film widely. Nine more had saddles whose filled level lay over r²SCAN's conduction edge or within 0.3 eV of it, and at least four of those ionised. Even with their electrons kept at the defect, the nine fell by 25% on average (17% in HSE06 at those structures), and two by over 75%. We found no measured barrier or rate that is known to be this defect's, so these values are unchecked. Models of films' anneals and transistors' drift that were built on like calculations have missed their tests against measurements."], "members": [{"member": "cell 1, site 157", "r²SCAN": 0.72, "HSE06": 0.71, "DD-PBE0": 0.73, "HISS": 0.8, "HSE06, relaxed": 0.71}, {"member": "cell 2, site 86", "r²SCAN": 0.58, "HSE06": 0.66, "DD-PBE0": 0.7, "HISS": 0.84, "HSE06, relaxed": 0.65}, {"member": "cell 3, site 105", "r²SCAN": 0.96, "HSE06": 0.98, "DD-PBE0": 1.0, "HISS": 1.08, "HSE06, relaxed": 1.0}, {"member": "cell 4, site 177", "r²SCAN": 0.78, "HSE06": 0.79, "DD-PBE0": 0.81, "HISS": 0.93}, {"member": "cell 5, site 79", "r²SCAN": 0.84, "HSE06": 0.87, "DD-PBE0": 0.9, "HISS": 0.98, "HSE06, relaxed": 0.87}, {"member": "cell 6, site 125", "r²SCAN": 0.78, "HSE06": 0.78, "DD-PBE0": 0.8, "HISS": 0.85, "HSE06, relaxed": 0.78}, {"member": "cell 7, site 156", "r²SCAN": 1.22, "HSE06": 1.27, "DD-PBE0": 1.32, "HISS": 1.46, "HSE06, relaxed": 1.26}, {"member": "cell 8, site 178", "r²SCAN": 0.59, "HSE06": 0.64, "DD-PBE0": 0.69, "HISS": 0.84, "HSE06, relaxed": 0.64}], "agreement": {"margin": 0.05, "all methods": {"on_each_member's_sign": {"agree": 8, "disagree": 0}, "on_each_pair's_order": {"agree": 20, "disagree": 0, "too_close_to_tell": 8}}, "HSE06 against r²SCAN": {"on_each_member's_sign": {"agree": 8, "disagree": 0}, "on_each_pair's_order": {"agree": 25, "disagree": 0, "too_close_to_tell": 3}, "mean_difference": 0.0288, "mean_absolute_difference_as_percent_of_the_mean_size": 3.9, "mean_absolute_difference_in_changes_between_members_as_percent_of_their_mean_size": 15.1}, "DD-PBE0 against r²SCAN": {"on_each_member's_sign": {"agree": 8, "disagree": 0}, "on_each_pair's_order": {"agree": 24, "disagree": 0, "too_close_to_tell": 4}, "mean_difference": 0.06, "mean_absolute_difference_as_percent_of_the_mean_size": 7.4, "mean_absolute_difference_in_changes_between_members_as_percent_of_their_mean_size": 20.9}, "HISS against r²SCAN": {"on_each_member's_sign": {"agree": 8, "disagree": 0}, "on_each_pair's_order": {"agree": 20, "disagree": 0, "too_close_to_tell": 8}, "mean_difference": 0.164, "mean_absolute_difference_as_percent_of_the_mean_size": 20.2, "mean_absolute_difference_in_changes_between_members_as_percent_of_their_mean_size": 38.1}, "HSE06, relaxed against r²SCAN": {"on_each_member's_sign": {"agree": 7, "disagree": 0}, "on_each_pair's_order": {"agree": 20, "disagree": 0, "too_close_to_tell": 1}, "mean_difference": 0.0314, "mean_absolute_difference_as_percent_of_the_mean_size": 4.2, "mean_absolute_difference_in_changes_between_members_as_percent_of_their_mean_size": 12.6}}}]}